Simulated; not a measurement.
{"formula": "K4PbU3O12", "space_group": "Im-3m", "property": "refractive index and optical absorption", "method": {"name": "r²SCAN with spin–orbit coupling, by independent particles, with the shift that would give HSE06's gap without the coupling, and without excitons, local fields or phonons", "program": "dft", "known_error": "In our tests it missed 15 measured gaps of compounds of Tl, Pb or Bi by 0.4 eV on average, mostly too low, and eight refractive indices were 4% too high."}, "notes": ["Each transition is smeared by 0.1 eV, which limits how well an onset is placed.", "The remaining notes are on the crystal's structure and ground state.", "Where empty 5f levels set the gap, that in r²SCAN can be far narrower than a hybrid functional's, and we haven't tested it against measurement.", "With spin–orbit coupling a gap in r²SCAN is usually too narrow, so it needn't be nearer the real one than the gap without."], "caution": "Some of these results are doubtful; see the notes after them.", "structure": {"cell": {"a": 8.721}, "sites": [["K", "8c", 0.25, 0.25, 0.25], ["Pb", "2a", 0, 0, 0], ["U", "6b", 0, 0.5, 0.5], ["O", "12d", 0.25, 0, 0.5], ["O", "12e", 0.279, 0, 0]], "relaxed_in": "r²SCAN", "starting_structure": "a calculated one from the Alexandria database"}, "values": {"refractive_index_at_long_wavelengths": 2.04, "electronic_permittivity": 4.17, "refractive_index_at_589_nm": 2.11, "abbe_number": 19, "onset_of_direct_absorption_at_1_per_μm_eV": 3.53, "onset_above_band_gap_eV": 0.44, "onset_of_direct_absorption_at_10_per_μm_eV": 4.1, "direct_absorption_at_589_nm_per_μm": 0, "efficiency_of_an_ideal_solar_cell_0.5_μm_thick_by_direct_absorption_percent": 1.8}, "ground_state": {"method": "r²SCAN", "program": "dft", "energy_above_hull_meV_per_atom": 3, "magnetic_order": "none"}, "notes_on_the_results": {"notes": ["Every transition is moved up by 1.57 eV, which without the coupling would make the least direct gap 3.40 eV, as in HSE06. The coupling narrows r²SCAN's least direct gap by 0.21 eV, to 1.62 eV, which the shift makes 3.19 eV. It narrows r²SCAN's band gap by 0.24 eV, and the same change turns the 3.33 eV in HSE06 into 3.09 eV. The calculated cell is nearly 4 copies of a smaller one, whose bands it folds together, so the least direct gap here may be an indirect gap of that smaller cell.", "Direct absorption that is under 1 per μm, but can still matter in a thick piece, begins at the least direct gap of 3.19 eV.", "Up to 10 eV, the mean ε₂, smoothed by 0.1 eV, has peaks of 2.4 at 4.3 eV, 4.6 at 5.9 eV and 4.4 at 8.5 eV.", "Sunlight (AM1.5G) offers 1.4 mA/cm² above the band gap of 3.09 eV, of which a film 500 nm thick on a mirror, with no reflection at its front, absorbs 0.7 by direct transitions. With only the radiative loss of a perfect absorber with that gap, a film's efficiency would be 1.8%.", "Without the coupling, by the same functional and shift, absorption would reach 1 per μm at 4.09 eV, which is 0.76 eV above its band gap of 3.33 eV; the index at 589 nm would be 2.11; the Abbe number would be 20.8; a film's efficiency would be 0.0%.", "With an empty 5f shell, the real absorption can begin far under HSE06's gap. UO₃'s begins about 1 eV under it (Wei et al., Chem. Sci. 16, 6744, 2025), and uranyl salts absorb from 2.5 eV (Skrodzki et al., Sci. Rep. 8, 11629, 2018), though our HSE06 gives UO₂F₂ a gap of 5.0 eV. r²SCAN misplaces the f levels of uranium, so the transitions from or to them are unreliable.", "HSE06's own gap with the coupling is 2.92 eV, where this spectrum takes 3.09."]}, "run_times": {"this_property": ["HSE06 single point with band energies (20 atoms, 3×3×3 k-mesh, bands at 3 k-points): 71 s on 16 vCPUs (Intel Xeon).", "r²SCAN+SOC single point with band energies (20 atoms, 3×3×3 k-mesh, with a search for the band edges over many further k-points): 18 s on 16 vCPUs (Intel Xeon).", "r²SCAN+SOC single point with independent-particle optics (20 atoms, 4×4×4 k-mesh, 24×24×24 k-mesh for the optics, 208 empty bands): 97 min on 32 vCPUs (Intel Xeon).", "r²SCAN single point with independent-particle optics (20 atoms, 4×4×4 k-mesh, 24×24×24 k-mesh for the optics, 186 bands): 2.6 min on 16 vCPUs (Intel Xeon).", "r²SCAN single point with independent-particle optics (20 atoms, 4×4×4 k-mesh, 186 bands, k·p interpolation between the k-points): 83 s on 4 vCPUs (Intel Xeon).", "Together these used 53 vCPU-hours."]}}